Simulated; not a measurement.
{"formula": "Sr2B5O9(OH)·H2O", "space_group": "P1", "property": "elastic stiffness", "method": {"name": "r²SCAN, from the stresses under strains of about 1% with the atoms relaxed, at 0 K", "program": "dft", "known_error": "In our tests of r²SCAN on semiconductors and insulators without moments, the bulk modulus was typically 6% from the measured one (167 crystals), and the shear modulus 4%, mostly too high (57)."}, "notes": ["The constants are the independent ones, in Voigt's notation, with x along a and y in the plane of a and b.", "The first three moduli are a polycrystal's, as Hill's means of Reuss's and Voigt's bounds, and they give the sound speeds and the Debye temperature. The hydrostatic bulk modulus is a single crystal's, in the limit of zero pressure. The minimum conductivity is Cahill's estimate of what vibrations alone would carry in the same solid fully disordered, at high temperature, and isn't the crystal's.", "An elastically stable crystal can still have unstable vibrations.", "The remaining notes are on the crystal's structure and ground state.", "The gap in r²SCAN is typically 20 to 30% too narrow, by our tests."], "values": {"bulk_modulus_GPa": 73.0, "shear_modulus_GPa": 44.8, "young_modulus_GPa": 112, "poisson_ratio": 0.25, "elastically_stable": true, "elastic_constants_GPa": {"C11": 124, "C12": 52.5, "C13": 29.0, "C22": 193, "C23": 29.7, "C33": 143, "C44": 39.2, "C55": 28.9, "C66": 65.8, "C14": 6.5, "C15": -0.9, "C16": -1.9, "C24": 0.5, "C25": 2.2, "C26": 5.1, "C34": 17.6, "C35": 9.0, "C36": 6.9, "C45": 13.1, "C46": 1.4, "C56": 4.7}, "density_g_per_cm3": 3.23, "hydrostatic_bulk_modulus_GPa": 70.3, "bulk_modulus_bounds_GPa": [70.3, 75.8], "shear_modulus_bounds_GPa": [39.7, 50.0], "universal_anisotropy_index": 1.4, "bulk_over_shear_modulus": 1.63, "young_moduli_along_x_y_z_GPa": [106, 167, 126], "linear_compressibilities_along_x_y_z_per_TPa": [5.71, 2.78, 5.75], "longitudinal_sound_speed_km_per_s": 6.41, "transverse_sound_speed_km_per_s": 3.73, "mean_sound_speed_km_per_s": 4.13, "debye_temperature_K": 571, "minimum_lattice_thermal_conductivity_W_per_m_K": 1.7}, "structure": {"cell": {"a": 6.495, "b": 6.512, "c": 11.329, "alpha": 88.33, "beta": 86.12, "gamma": 61.37}, "sites": [["Sr", "1a", 0, 0, 0], ["Sr", "1a", 0.0033, 0.813, 0.4759], ["Sr", "1a", 0.4132, 0.9532, 0.6879], ["Sr", "1a", 0.4126, 0.4544, 0.1946], ["H", "1a", 0.925, 0.6468, 0.7259], ["H", "1a", 0.9633, 0.2597, 0.2273], ["H", "1a", 0.8685, 0.2076, 0.7617], ["H", "1a", 0.8976, 0.7481, 0.2353], ["H", "1a", 0.9232, 0.9395, 0.7349], ["H", "1a", 0.9198, 1.0316, 0.233], ["B", "1a", 0.3119, 0.3432, 0.9563], ["B", "1a", 0.353, 0.1617, 0.4163], ["B", "1a", 0.4028, 0.4138, 0.7477], ["B", "1a", 0.4158, 0.9181, 0.2393], ["B", "1a", 0.4949, 0.6029, 0.9089], ["B", "1a", 0.493, 0.4109, 0.5218], ["B", "1a", 0.5301, 0.9153, 0.0144], ["B", "1a", 0.5754, 0.7247, 0.4329], ["B", "1a", 0.8715, 0.5236, 0.9949], ["B", "1a", 0.9055, 0.3313, 0.4746], ["O", "1a", 0.0163, 0.7919, 0.2487], ["O", "1a", 0.0963, 0.3571, 0.0148], ["O", "1a", 0.1381, 0.1691, 0.4789], ["O", "1a", 0.3097, 0.3139, 0.8276], ["O", "1a", 0.3185, 0.5623, 0.9772], ["O", "1a", 0.3363, 0.1367, 0.2852], ["O", "1a", 0.3727, 0.372, 0.4266], ["O", "1a", 0.3987, 0.3584, 0.6333], ["O", "1a", 0.4004, 0.881, 0.1228], ["O", "1a", 0.4413, 0.8475, 0.9156], ["O", "1a", 0.441, 0.6571, 0.5192], ["O", "1a", 0.497, 0.5499, 0.7811], ["O", "1a", 0.5033, 0.7252, 0.3109], ["O", "1a", 0.5109, 0.1457, 0.0079], ["O", "1a", 0.5511, 0.9525, 0.4603], ["O", "1a", 0.7306, 0.4449, 0.9512], ["O", "1a", 0.7499, 0.2541, 0.5118], ["O", "1a", 0.7867, 0.7529, 0.0234], ["O", "1a", 0.8305, 0.5535, 0.4344], ["O", "1a", 0.8507, 0.2111, 0.2076], ["O", "1a", 0.8512, 0.7934, 0.6846], ["O", "1a", 0.9887, 0.0471, 0.7706]], "relaxed_in": "r²SCAN", "starting_structure": "a measured one from the Crystallography Open Database"}, "ground_state": {"method": "r²SCAN", "program": "dft", "energy_above_hull_meV_per_atom": 0, "magnetic_order": "none"}, "run_times": {"this_property": ["r²SCAN relaxation in a fixed cell for the elastic constants, 13 runs (42 atoms, 60 k-points): from 43 s (4 steps) to 84 s (7 steps) on 16 vCPUs (AMD EPYC), summing to 15 min."]}}